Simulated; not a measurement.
{"formula": "La2TiO5", "space_group": "Pnma", "property": "point defect", "of": {"defect": "Er on La's site", "site": ["La", "4c", 0.096, 0.25, 0.2157]}, "method": {"name": "HSE06 supercell at one k-point, with the atoms held where r²SCAN left them after a search in PBEsol, and corrected for its size, with the 4f electrons of Er held in the core, as many as Er³⁺ has", "program": "VASP 6.6.1, with our DFT code for the band gap and the permittivities, and pydefect 0.10.1 for the correction", "known_error": "This sort of defect wasn't checked systematically, but donors' levels deeper than 0.1 eV were 0.3 eV from measured ones on average, and anion vacancies' 0.5 eV; any level at which the 4f shell of Er gains or loses an electron is missing, and so is any charge that needs one."}, "notes": ["The 4f electrons of Er are held in the core, so any band edge, level or trapping that they would bring is left out.", "An electron that might trap itself beside it wasn't sought. This Er has no valence electron left to give once the defect's charge is 0, so at +2 the further holes are on the host's atoms. Only the nearest neighbours are listed, so longer bonds may be left out.", "In such a compound of Ti, HSE06's gap may be too wide as well as too narrow, and the levels' depths err with it.", "The remaining notes are on the crystal's structure and ground state.", "In a wide-gap oxide of Ti, V, Nb, Ta, Mo or W, the gap in r²SCAN is typically 0 to 15% below the measured edge of absorption, by our tests."], "caution": "Some of these results are doubtful; see the notes after them.", "structure": {"cell": {"a": 11.038, "b": 3.929, "c": 11.431}, "sites": [["La", "4c", 0.096, 0.25, 0.2157], ["La", "4c", 0.1364, 0.25, 0.5608], ["Ti", "4c", 0.1935, 0.25, 0.8722], ["O", "4c", 0.0385, 0.25, 0.8299], ["O", "4c", 0.2264, 0.25, 0.0337], ["O", "4c", 0.2618, 0.25, 0.3758], ["O", "4c", 0.2811, 0.25, 0.7298], ["O", "4c", 0.4915, 0.25, 0.102]], "relaxed_in": "r²SCAN", "starting_structure": "a measured one from the Crystallography Open Database"}, "values": {"host_band_gap_eV": 5.12, "stable_charges": null, "transition_levels": [{"charges": "+2/+1", "above_valence_band_eV": null, "below_conduction_band_eV": null}, {"charges": "+1/0", "above_valence_band_eV": null, "below_conduction_band_eV": null}]}, "ground_state": {"method": "r²SCAN", "program": "our DFT code", "energy_above_hull_meV_per_atom": 0, "magnetic_order": "none"}, "notes_on_the_results": {"notes": ["Charges from +2 to −2 were calculated, in a supercell of 96 atoms whose images lie 11.0 Å apart. There, at one mean-value k-point, away from Γ, VASP relaxed 18 defect structures with PBEsol, and then, with r²SCAN, the best at each charge that the defect held. A relaxation stops, often at its first step in the second functional, once it is predicted to gain under 4 meV more in the first or 8 meV in the second, and that gain is counted. One that runs out of steps may have up to 50 meV left. The size correction (after Kumagai and Oba) uses a static permittivity of 15 to 72 by axis. Of two sites it is on the one that is lowest at a charge of 0, by 0.04 eV in PBEsol. Its other charges were started only there, and on another site its levels may differ.", "VASP then ran HSE06 on three of the defect's structures and on the perfect cell, with the atoms held. Those are the states that were stable in r²SCAN or might become so, and the hybrid hasn't tested any other charge. The valence-band top is the perfect cell's highest level, moved by r²SCAN's step from its k-point to the true top, and the gap of 5.1 eV is HSE06's by our DFT code.", "The study in r²SCAN has these doubts. A hole traps itself beside it by 0.99 eV, and in the perfect crystal by 0.90 eV, so the defect hardly binds it, and the energy and levels at a charge of +1 aren't counted. Whether a charge more positive than 0 is stable isn't known, since that turns on an energy that this method can't give. The hybrid ran only on its structures, so a level beside a charge of +1 isn't settled here either.", "As the Fermi level rises through the gap, the defect's charge seems to go from +2 to +1, then 0. (+2/+1) isn't settled, and came out 0.66 eV above the valence-band top and 4.47 eV below the conduction-band bottom. (+1/0) isn't settled, and came out 0.80 eV above the valence-band top and 4.33 eV below the conduction-band bottom. No negative state was found to be stable in the gap.", "Counting from the valence-band top, the study from r²SCAN's energies, in the same gap, has (+2/+1) unsettled at 0.24 eV; (+1/0) at 0.99 eV. That study's energy at a charge of +1 isn't plain r²SCAN's, whose self-interaction tends to spread a carrier. The trapped hole's energy is taken from its orbital, as calculated in the same structure without that carrier. Not all of that study's levels are settled.", "At a charge of 0, it has 7 O at 2.21 to 2.47 Å, where La had 7 O at 2.38 to 2.59 Å. At a charge of +1, with one unpaired electron and 67% of the atoms' spin on one O, it has 6 O at 2.22 to 2.42 Å, where La had 7 O at 2.38 to 2.59 Å (of which 1 O is now 2.91 Å away). At a charge of +2, it has 7 O at 2.17 to 2.48 Å, where La had 7 O at 2.38 to 2.59 Å, and lies 0.3 Å off the site, and one O atom has moved 2.3 Å off its site, and two O have formed a bond of 1.50 Å.", "At a charge of +2, HSE06 leaves a force of 0.8 eV/Å, net of any in the perfect cell, on an atom, so that state might gain up to some tenths of an eV by relaxing. With self-interaction taken out, the study in r²SCAN traps a hole 0.99 eV from the valence-band top, at a charge of +1. Methods can differ by half an eV or more on such a carrier, even on one structure."]}, "run_times": {"this_property": ["Our DFT code, r²SCAN single point (32 atoms, 20 k-points): 21 s on 4 vCPUs (AMD EPYC).", "Our DFT code, HSE06 single point with band energies (32 atoms, 12 k-points, bands at 2 k-points): 4.9 min on 16 vCPUs (AMD EPYC).", "Our DFT code, r²SCAN single point with band energies (32 atoms, 48 k-points, bands at 4 k-points): 12 s on 16 vCPUs (AMD EPYC).", "Our DFT code, r²SCAN DFPT Γ-point phonons, permittivity and Born charges with their ground state (32 atoms, 20 k-points, further k-points of its own for the field's response): 1.9 min on 16 vCPUs (AMD EPYC).", "pydefect, finite-size charge corrections, 24 runs: 3 to 11 s each on 4 vCPUs (AMD EPYC), summing to 2.0 min.", "Its runs, timed or not, include those on the perfect crystal, and the semilocal search for the defect's structures."]}}